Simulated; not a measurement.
{"formula": "Y6Co2Sb", "space_group": "Immm", "property": "Bader charges", "method": {"name": "r²SCAN, with Bader's analysis of the density", "program": "our DFT code", "known_error": "In our tests on over 100 crystals, our DFT code's and VASP's mean charges of an element differed by 0.01 e in the median, and by about 0.3 e at most, in perchlorates, where our DFT code's match a calculation with all the electrons."}, "notes": ["Sites are numbered by element in the order of the structure's list, and are given only where an element's atoms differ by 0.05 e or more.", "A Bader charge is not an oxidation state: in a salt it's usually smaller, and in an alloy it also counts how the atoms share the space.", "Our own script averages the atoms' charges, and gives any maximum of the density on a bond between two like atoms of a non-metal or metalloid to those atoms.", "Electrons between the atoms, as in an electride, count as an atom's unless the density has a maximum there.", "The values leave out spin–orbit coupling.", "The remaining notes are on the crystal's structure and ground state.", "r²SCAN puts the magnetic metals Cr, Fe and Co too low in energy beside many of their compounds, so one that has been made can seem unstable, most of all where that element is among its competing phases.", "r²SCAN can give a metal moments that are too large, or that the real one lacks, and can choose the wrong order."], "values": {"mean_charges_e": {"Y": 1.09, "Co": -2.19, "Sb": -2.19}, "charges_of_unlike_sites_e": {"Y1": 0.87, "Y2": 1.2, "Y3": 1.21}, "mean_basin_volumes_Å3": {"Y": 21.7, "Co": 28.5, "Sb": 44.1}}, "structure": {"cell": {"a": 9.442, "b": 9.729, "c": 10.081}, "sites": [["Y", "8l", 0, 0.2978, 0.2382], ["Y", "8m", 0.18, 0, 0.1735], ["Y", "8n", 0.283, 0.3195, 0], ["Co", "4g", 0, 0.1655, 0], ["Co", "4i", 0, 0, 0.3906], ["Sb", "2b", 0, 0.5, 0.5], ["Sb", "2d", 0.5, 0, 0.5]], "relaxed_in": "r²SCAN", "starting_structure": "a calculated one from the Alexandria database"}, "ground_state": {"method": "r²SCAN", "program": "our DFT code", "energy_above_hull_meV_per_atom": 56, "magnetic_order": "antiferromagnetic"}, "run_times": {"this_property": ["Our DFT code, r²SCAN single point with Bader charges (36 atoms, 96 k-points, spin-polarised): 2.2 min on 16 vCPUs (AMD EPYC)."]}}